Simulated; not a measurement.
{"formula": "CaPtIn3", "space_group": "Pnma", "property": "orbital make-up of the electronic states", "method": {"name": "r²SCAN, with Löwdin's projections of the states", "program": "our DFT code", "known_error": "In our tests on 61 crystals, our DFT code and VASP agreed within 0.05 eV on a centre and 1 point on a share nine times in ten, but another choice of orbitals often changes a share by 10 to 60% of itself, and typically moves a centre by 0.1 eV, or by 0.3 for an early metal's d and 0.7 for a metal's p."}, "notes": ["Our DFT code projects the states on free atoms' orbitals, made orthogonal by Löwdin's method, and our own script averages over energy, so counts and shares are approximate.", "A shell's centre is the mean energy of the middle 80% of its filled states, over all its element's atoms, and its marks are the means around their 10% and 90% points. Its count includes its share of the bonds, so a formally empty shell has one too.", "Energies are from the Fermi level, and states are counted down to −12 eV, or −17 for In 5s and In 5p. A shell may have gaps between its marks, so its centre is a mean and needn't be a level. Weight in a distant band can pull a mark far out, and the centre too.", "Densities of states are of both spins, and are converged to about 5%, except beside narrow peaks and in dips. Those at the Fermi level are averaged over about 0.1 eV, so beside a steep edge they take in its tail.", "The rest of the states lies in shells that aren't named, such as most elements' outer s, or in no orbital, as between the atoms. Most metals' empty p shells aren't projected on, so their neighbours' counts and shares take in part of that weight.", "The empty d shell of Ca is projected on for the shares, and not for the counts.", "The d shell of Ca is wide enough to take in part of the neighbours' states, so its weight at the Fermi level can be too high.", "These states are calculated without spin–orbit coupling, which would split In 5p and Pt 5d."], "values": {"filled_shells": {"Pt 5d": {"electrons_per_atom": 9.1, "centre_eV": -3.54, "lower_mark_eV": -4.9, "upper_mark_eV": -2.0}, "In 5s": {"electrons_per_atom": 1.2, "centre_eV": -5.71, "lower_mark_eV": -8.7, "upper_mark_eV": -1.7}, "In 5p": {"electrons_per_atom": 2.3, "centre_eV": -3.08, "lower_mark_eV": -7.2, "upper_mark_eV": -0.5}}, "states_at_the_fermi_level_per_eV_per_atom": 0.26, "mean_states_per_eV_per_atom_in_ranges_from_the_fermi_level": {"−1.5 to 0 eV": 0.44, "−0.3 to 0 eV": 0.32, "0 to 0.3 eV": 0.31, "0 to 1.5 eV": 0.33}, "shares_at_the_fermi_level_percent": {"In 5p": 56, "Ca 3d": 17, "Pt 5d": 11, "In 5s": 9, "the rest": 7}, "states_at_the_fermi_level_per_eV_per_atom_of_its_element": {"Ca 3d": 0.23, "Pt 5d": 0.14, "In 5s": 0.038, "In 5p": 0.24}}, "structure": {"cell": {"a": 9.016, "b": 4.413, "c": 11.896}, "sites": [["Ca", "4c", 0.199, 0.25, 0.001], ["Pt", "4c", 0.1207, 0.25, 0.6397], ["In", "4c", 0.057, 0.25, 0.4125], ["In", "4c", 0.3483, 0.25, 0.2898], ["In", "4c", 0.4088, 0.25, 0.6965]], "relaxed_in": "r²SCAN", "starting_structure": "a calculated one from the Alexandria database"}, "ground_state": {"method": "r²SCAN", "program": "our DFT code", "energy_above_hull_meV_per_atom": 45, "magnetic_order": "none"}, "notes_on_the_results": {"notes": ["Within 1.5 eV of the Fermi level the density of states, per eV and atom and averaged over about 0.1 eV, is highest (0.55) at −0.95 eV. Within 1.5 eV of the Fermi level it is lowest (0.25) at +0.05 eV."]}, "run_times": {"this_property": ["Our DFT code, r²SCAN single point with density of states, 2 runs (20 atoms, 96 k-points, 720-point k-mesh for the density of states): 1.9 to 2.6 min each on 16 vCPUs (Intel Xeon).", "Of these, the runs added for the analysis of the shells (methods run: r²SCAN) used 42 vCPU-minutes.", "Of these, the runs added for the analysis of the Fermi level (methods run: r²SCAN) used 30 vCPU-minutes.", "A calculation may also rest on runs that weren't added for it."]}}